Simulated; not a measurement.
{"formula": "NaSmTiO4", "space_group": "P4/nmm", "property": "lattice thermal conductivity", "of": {"temperature_K": 300}, "method": {"name": "harmonic phonons by finite displacements in r²SCAN", "program": "Our DFT code for the forces and phonopy 4.13 for the interpolation, with our own scripts for the force constants and sums", "known_error": "In our tests of r²SCAN, 11 of 136 crystals with a measured structure had an imaginary mode, and in 7 crystals whose lowest mode was at 20i to 73i cm⁻¹, VASP's lay within 9 cm⁻¹ of it."}, "notes": ["Our tests of these vibrations against measurement had no crystal with a partly filled 4f shell in the core.", "The remaining notes are on the crystal's structure and ground state.", "Sm is calculated as trivalent, with its 4f electrons held in the core, so their moment and levels are left out. Its PAW file is pslibrary's, regenerated with an added f projector that was set by agreement with VASP.", "Sm's empty 4f level may really lie below the conduction band, and narrow the gap.", "The gap in r²SCAN is usually too narrow, unless a real 4f level lies inside it."], "caution": "Some of these results are doubtful; see the notes after them.", "values": {"conductivity_W_per_m_K": null}, "structure": {"origin_choice": 2, "cell": {"a": 3.703, "c": 12.916}, "sites": [["Na", "2c", 0.25, 0.25, 0.0824], ["Sm", "2c", 0.25, 0.25, 0.3927], ["Ti", "2c", 0.25, 0.25, 0.7698], ["O", "2c", 0.25, 0.25, 0.5687], ["O", "2c", 0.25, 0.25, 0.9053], ["O", "4f", 0.75, 0.25, 0.2687]], "relaxed_in": "r²SCAN", "starting_structure": "a calculated one from the Materials Project"}, "ground_state": {"method": "r²SCAN", "program": "our DFT code", "energy_above_hull_meV_per_atom": 9, "magnetic_order_without_4f_moments": "none"}, "notes_on_the_results": {"notes": ["No conductivity was calculated, since the Boltzmann equation needs every phonon to be real.", "There are imaginary modes at 2 of the 8 wavevectors that were calculated. The lowest calculated mode is 89i cm⁻¹ at M. It has 68% of its kinetic energy on O and 31% on Sm, and moves the atoms mostly perpendicular to c. O moves furthest. So the crystal would distort at 0 K, unless zero-point motion prevents it. Heat can make such a structure stable, which harmonic phonons can't show."]}, "run_times": {"this_property": ["Our DFT code, r²SCAN single point (14 atoms, 128 k-points): 15 s on 4 vCPUs (AMD EPYC).", "Our DFT code, r²SCAN single point, 56 runs: from 8 s (14 atoms, 128 k-points) to 76 s (56 atoms, 32 k-points) on 16 vCPUs, summing to 26 min.", "Our DFT code, r²SCAN DFPT permittivity and Born charges with their ground state (14 atoms, 50 k-points, 144-point k-mesh for the field's response in a reduced basis, 288-point k-mesh for the sum of the electric susceptibility): 81 s on 16 vCPUs (AMD EPYC).", "phonopy, phonon spectrum and thermal properties from given force constants (14 atoms): 5 s on 4 vCPUs (Intel Xeon).", "phonopy, phonon density of states from given force constants (14 atoms): 2 s on 4 vCPUs (Intel Xeon).", "Together these used 7.4 vCPU-hours."]}}